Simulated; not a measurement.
{"formula": "AgSbSe2", "space_group": "C2/c", "property": "Mössbauer parameters", "of": {"nucleus": "121Sb"}, "method": {"name": "r²SCAN+rVV10", "program": "dft", "known_error": "In our tests its isomer shifts missed 16 measured ones by 0.5 mm/s on average, and its quadrupole couplings missed 83 measured ones of various elements, three of them Sb's, by 10% in the median."}, "notes": ["The parameters are for atoms at rest. Velocities are for the γ ray of 37.13 keV. The coupling is eQVzz, for the ground level's tabulated quadrupole moment Q of −543 mb (Stone, IAEA, INDC(NDS)-0833, 2021).", "The isomer shift is against InSb, from the density at the nucleus by a straight line that is fitted to the measured shifts of 16 sites. In our tests that line put InSb itself at +0.47 mm/s, and not at zero. How well it ranks similar crystals hasn't been tested.", "Spin–orbit coupling is left out, which can move the gradients at and beside Sb. In our tests it moved some heavy elements' by next to nothing, and Bi's in Bi₂Se₃ by over half.", "The remaining notes are on the crystal's structure and ground state.", "r²SCAN+rVV10 puts Cu's and Ag's filled d levels too high, so such a compound's gap is typically 0.6 to 1.1 eV too narrow, and can close."], "values": {"sites": {"Sb": {"isomer_shift_mm_per_s": -5.59, "quadrupole_coupling_mm_per_s": 6.5, "Vzz_1e21_V_per_m2": -14.8, "asymmetry": 0.29, "Vzz_axis": "at 50° to its shortest bond (to Se)"}}}, "structure": {"cell": {"a": 13.331, "b": 4.441, "c": 13.804, "beta": 97.76}, "sites": [["Ag", "4a", 0, 0, 0], ["Ag", "4e", 0, 0.5066, 0.25], ["Sb", "8f", 0.2424, 0, 0.3728], ["Se", "8f", 0.1061, 0.38, 0.9231], ["Se", "8f", 0.1373, 0.0937, 0.1948]], "relaxed_in": "r²SCAN+rVV10", "starting_structure": "a calculated one from the Open Quantum Materials Database"}, "ground_state": {"method": "r²SCAN+rVV10", "program": "dft", "energy_above_hull_meV_per_atom": 0, "magnetic_order": "none"}, "notes_on_the_results": {"notes": ["By Löwdin's projections, Sb's valence shell holds 1.88 s and 2.54 p electrons, of which the p orbital along the axis of Vzz holds 0.95 electrons, and the two across it 0.80 each on average. These counts move charge from anions to cations, so they compare only between sites with like neighbours, and to about 0.03 electron. In our tests an imbalance of under 0.2 electron followed the gradient poorly. In a few test crystals an s electron was worth about −19 mm/s of shift, and a p electron +1."]}, "run_times": {"this_property": ["r²SCAN+rVV10 single point with electric field gradients (16 atoms, 108 k-points): 17 s on 16 vCPUs (AMD EPYC).", "r²SCAN+rVV10 single point (16 atoms, 108 k-points): 22 s on 16 vCPUs (AMD EPYC).", "Together these used 10 vCPU-minutes."]}}